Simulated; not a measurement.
{"subject": "Diffusion of one Co adatom on Cu(111) with Zn in a quarter of its top layer", "series": ["Adatoms on Cu(111) with Zn in a quarter of its top layer, in which the adatom changes", "Co adatoms on Cu(111), with a solute in a quarter of its top layer, in which the solute changes"], "substrate": "The cell has Cu₆₀Zn₄ and one adatom, in 10.07 × 10.07 Å at 60°, and is 21.7 Å high. It was cut from the fcc crystal (a = 3.561 Å in r²SCAN+rVV10), with close-packed rows along x, and its lowest 32 atoms are held. The added element's arrangement is a chosen model, p(2×2), and wasn't compared with others, such as mixed, clustered or misfitted ones. The clean slab was relaxed in each semilocal method, also from one random shake, which found nothing lower by over 0.02 eV. No other reconstruction was tried, whatever the real face does.", "method": {"r²SCAN+rVV10": "Plane-wave PAW in the DFT code, with a cutoff of 510 eV (the middle of a smooth one), 3 × 3 k-points centred on Γ, Gaussian smearing of 0.15 eV extrapolated to zero, and a dipole correction. Spin is collinear, with a free moment. Each site and saddle is converged to 0.03 eV/Å on DFT's own forces, and each saddle's DFT curvature along its path is negative or nearly zero, unless a doubt says otherwise. Forces had an SCF tolerance of 1e-6 eV an atom, which is looser than the default. Each energy had the default, and the program's search for lower electronic states.", "PBEsol": "Converged in the same way at its own lattice constant (+0.1%), with a cutoff of 420 eV. r²SCAN+rVV10's points didn't give its barriers, so it had a search of its own, from those paths.", "RPBE": "Converged in the same way at its own lattice constant (+3.2%), with a cutoff of 420 eV. Its points began at r²SCAN+rVV10's, and it had no search of its own for other sites or paths.", "search": "The learned potential PET-OMat-S v1.0.0, corrected to this case's 16 r²SCAN+rVV10 points, proposed the structures. From 10 unlike places it found 2 sites and traced 1 path between sites, and 5 exchanges with one surface atom, of which DFT followed the lowest if it came within about 0.6 eV of the hops. Every energy here is DFT's, but which sites a saddle joins, and the stability of each point in other directions, rest on that corrected potential. An exchange that DFT didn't follow can still end far below the adatom's lowest site.", "left_out": "The energies have no zero-point or thermal part, and no spin–orbit coupling. The cell is neutral, and the surface has no defects but those named."}, "known_errors": ["No measurement on a strained, capped, alloyed or partly covered metal was compared. Against 87 measured barriers on flat faces, mostly of metals, r²SCAN+rVV10's median error is 26% (0.08 eV), more often too high than too low, which misses our mark of 20%. Between cases that share an adatom or a substrate and differ by over 0.1 eV, it has the right order in 169 of 186 pairs, with a mean error of 47% of the mean difference. The measurements have errors too, and those of different laboratories sometimes differ severalfold. On the 67 that all three have, the median errors are 25% in r²SCAN+rVV10, 26% in PBEsol and 19% in RPBE.", "Against 26 measured adsorption energies of metal atoms, nearly all on metals, r²SCAN+rVV10's median error is 26% (0.53 eV; always guessing the measured median gives 15%), and it binds too strongly in 21. That misses our mark of 10%.", "A harder search from other starts, begun on another potential, was made for 24 random cases of this sort. It changed none of 31 barriers by over 0.03 eV, and 2 more had a value in only one of the searches. Rearranged structures are only met by chance, and it met one over 0.1 eV below the usual search's lowest in 1 of those cases. In one its lowest site was 1.6 eV (20%) higher.", "In 15 random cases on flat metals, two more layers with a finer k-mesh and more vacuum changed barriers by a mean of 0.01 eV (2% of their mean size) and at most 0.03 eV, and adsorption energies by a mean of 0.04 eV (1% or less of their mean size) and at most 0.14 eV. In 1 case the larger cell gave no barrier. In one more the two cells' lowest sites were unlike structures, 2.8 eV apart.", "In 11 random cases on flat metals, a wider cell changed barriers by a mean of 0.01 eV (3% of their mean size) and at most 0.07 eV, and adsorption energies by a mean of 0.04 eV (1% of their mean size) and at most 0.11 eV. In one more the two cells' lowest sites were unlike structures, 1.1 eV apart."], "meanings": "An adsorption energy is from the clean slab and the free atom, and is negative where the atom binds. A barrier for hopping is the highest saddle on the lowest route that was found from the adatom's lowest site to a copy of it, less that site's energy. A structure counts as rearranged, and not as a site, if an atom of the slab has left its place, or if the adatom lies over 2 Å below where it would touch the slab from above (by covalent radii).", "energies_eV": {"barrier for hopping, in the easiest direction": {"r²SCAN+rVV10": 0.225, "PBEsol": 0.186, "RPBE": 0.208}, "adsorption energy": {"r²SCAN+rVV10": -3.1, "PBEsol": -3.379, "RPBE": -2.38}}, "agreement_between_methods": ["The barrier for hopping spans 0.039 eV among these 3 methods, or 19% of their mean size.", "The adsorption energy spans 0.999 eV among these 3 methods, or 34% of their mean size.", "They agree on the sign of each energy that more than one of them gives."], "rates_per_second": {"about": "At 25, 100, 250 and 400 °C, for crossing one copy of that saddle from the site that its barrier counts from, by transition-state theory with no tunnelling or recrossing. Every method takes r²SCAN+rVV10's prefactors, which treat the adatom alone, on a held slab, as a quantum harmonic oscillator. The prefactors haven't been checked against measurements, and an error of 0.1 eV in a barrier changes a rate 49-fold at 25 °C and 5.6-fold at 400 °C.", "hopping, in the easiest direction": {"prefactor": "2.2e12, 2.2e12, 2.2e12, 2.2e12 (from vibrations of 2.8, 2.8 and 6.0 THz at the site, and 3.7 and 5.9 THz across the saddle)", "r²SCAN+rVV10": "3.4e8, 2.0e9, 1.5e10, 4.5e10", "PBEsol": "1.6e9, 6.7e9, 3.5e10, 8.8e10", "RPBE": "6.6e8, 3.4e9, 2.1e10, 6.0e10", "fastest_over_slowest": "4.6, 3.4, 2.4, 2"}}, "routes_in_r²SCAN+rVV10": {"barrier for hopping, in the easiest direction": "Routes of this height span the whole plane. On the corrected potential one of them has 2 moves, of 2.9 and 2.9 Å, and advances by (-2.5, -4.4) Å."}, "sites_and_saddles_in_r²SCAN+rVV10": {"lowest site": {"place": "an hcp hollow (above an atom of the second layer)", "nearest_neighbours_A": "3 Cu at 2.37", "height_over_the_clean_slab's_outermost_atom_A": 1.69, "most_displaced_atom_of_the_slab": "Cu, by 0.04 Å", "adatom's_Bader_charge_e": 0.2, "adatom's_Hirshfeld_moment_muB": 2.11, "cell's_moment_muB": 2.0, "change_in_the_work_function_eV": -0.56, "atoms_around_the_adatom_A": "Co 0.00 0.00 0.00; Cu 0.00 -1.49 -1.84; Cu 1.29 0.75 -1.84; Cu -1.29 0.75 -1.84; Zn 2.50 -1.44 -1.65; Zn -2.51 -1.44 -1.65; Zn 0.00 2.90 -1.65; Cu 0.00 0.00 -3.89"}, "saddle of the hop": {"energy_over_the_lowest_site_eV": 0.225, "place": "0.2 Å from a bridge", "nearest_neighbours_A": "1 Cu at 2.29, 1 Zn at 2.38, 1 Cu at 2.71", "height_over_the_clean_slab's_outermost_atom_A": 1.71, "most_displaced_atom_of_the_slab": "Cu, by 0.15 Å", "adatom's_Bader_charge_e": 0.18, "adatom's_Hirshfeld_moment_muB": 2.13, "cell's_moment_muB": 2.11, "change_in_the_work_function_eV": -0.56, "adatom's_rough_share_of_the_motion_along_the_path": 0.98, "atoms_around_the_adatom_A": "Co 0.00 0.00 0.00; Cu 0.55 -1.05 -1.96; Zn -0.81 1.31 -1.81; Cu 1.70 1.19 -1.75; Cu -1.95 -0.93 -1.76; Cu 3.04 -0.96 -1.85; Cu -0.76 -3.15 -1.85; Cu 0.51 3.43 -1.86; Cu 0.50 0.50 -3.91; Cu -3.31 1.24 -1.86; Zn 1.77 -3.15 -1.71"}, "other site 1": {"energy_over_the_lowest_site_eV": 0.009, "place": "an fcc hollow (above no atom of the second layer)", "nearest_neighbours_A": "2 Cu at 2.36, 1 Cu at 2.37", "height_over_the_clean_slab's_outermost_atom_A": 1.68, "most_displaced_atom_of_the_slab": "Zn, by 0.05 Å", "adatom's_Bader_charge_e": 0.2, "adatom's_Hirshfeld_moment_muB": 2.11, "cell's_moment_muB": 2.02, "change_in_the_work_function_eV": -0.54, "atoms_around_the_adatom_A": "Co 0.00 0.00 0.00; Cu -1.29 -0.73 -1.84; Cu 1.30 -0.73 -1.83; Cu 0.01 1.51 -1.83; Zn 0.00 -2.87 -1.63; Zn -2.50 1.47 -1.63; Zn 2.51 1.47 -1.63; Cu 0.00 -1.43 -3.86; Cu -1.25 0.75 -3.86; Cu 1.26 0.75 -3.86"}}, "in_the_other_searches": {"PBEsol": {"lowest site": {"place": "an fcc hollow (above no atom of the second layer)", "nearest_neighbours_A": "1 Cu at 2.31, 2 Cu at 2.32", "size_of_the_adatom's_moment_muB": 1.96}, "saddle of the easiest hop": {"place": "a bridge", "nearest_neighbours_A": "1 Cu at 2.25, 1 Zn at 2.30, 1 Cu at 2.56", "size_of_the_adatom's_moment_muB": 1.87}}}, "clean_surface": {"work_function_eV": {"r²SCAN+rVV10": 4.82, "PBEsol": 4.79, "RPBE": 4.43}, "top_layer's_d_band_centre_from_the_Fermi_level_eV": {"r²SCAN+rVV10": {"Cu": -2.75, "Zn": -7.2}}}, "free_atom": {"moment_muB": {"r²SCAN+rVV10": 3.0, "PBEsol": 3.0, "RPBE": 3.0}}, "run_times": ["r²SCAN+rVV10 relaxation of a bulk metal in the DFT code (1 atoms): 8 s on 8 vCPUs (AMD EPYC).", "r²SCAN+rVV10 relaxation of a clean slab (64 atoms): 281 s on 16 vCPUs (AMD EPYC).", "search for sites and paths on the learned potential PET-OMat-S v1.0.0 (65 atoms): 171 s on 8 vCPUs (AMD EPYC).", "r²SCAN+rVV10 single points that steer the search in the DFT code, 6 runs (65 atoms): 321 to 917 s each on 16 vCPUs (AMD EPYC, Intel Xeon).", "search for sites and paths on the learned potential PET-OMat-S v1.0.0, corrected to the DFT points so far, 4 runs (65 atoms): 150 to 241 s each on 8 vCPUs (AMD EPYC).", "r²SCAN+rVV10 points that settle a minimum, and its search for lower states, in the DFT code, 2 runs (65 atoms): 552 to 623 s each on 16 vCPUs (AMD EPYC, Intel Xeon).", "r²SCAN+rVV10 points that settle a saddle, and its search for lower states, in the DFT code (65 atoms): 995 s on 16 vCPUs (AMD EPYC).", "r²SCAN+rVV10 single point of a clean slab, with the search for lower states, in the DFT code (64 atoms): 551 s on 16 vCPUs (Intel Xeon).", "r²SCAN+rVV10 states of a free atom in the DFT code (1 atoms): 152 s on 8 vCPUs (AMD EPYC).", "r²SCAN+rVV10 single points for the adatom's vibrations in the DFT code, 2 runs (65 atoms): 993 to 7,094 s each on 16 vCPUs (Intel Xeon).", "PBEsol relaxation of a bulk metal in the DFT code (1 atoms): 7 s on 8 vCPUs (AMD EPYC).", "PBEsol relaxation of a clean slab, 2 runs (64 atoms): 31 to 281 s each on 16 vCPUs (AMD EPYC).", "PBEsol single point of a clean slab, with the search for lower states, in the DFT code (64 atoms): 220 s on 16 vCPUs (Intel Xeon).", "PBEsol states of a free atom in the DFT code (1 atoms): 26 s on 8 vCPUs (AMD EPYC).", "PBEsol points that settle a minimum, and its search for lower states, in the DFT code, 2 runs (65 atoms): 289 to 333 s each on 16 vCPUs (AMD EPYC, Intel Xeon).", "PBEsol points that settle a saddle, and its search for lower states, in the DFT code (65 atoms): 478 s on 16 vCPUs (Intel Xeon).", "PBEsol single points that steer the search in the DFT code, 4 runs (65 atoms): 117 to 332 s each on 16 vCPUs (AMD EPYC).", "RPBE relaxation of a bulk metal in the DFT code (1 atoms): 6 s on 8 vCPUs (AMD EPYC).", "RPBE relaxation of a clean slab, 2 runs (64 atoms): 24 to 179 s each on 16 vCPUs (AMD EPYC).", "RPBE single point of a clean slab, with the search for lower states, in the DFT code (64 atoms): 260 s on 16 vCPUs (AMD EPYC).", "RPBE states of a free atom in the DFT code (1 atoms): 30 s on 8 vCPUs (AMD EPYC).", "RPBE points that settle a minimum, and its search for lower states, in the DFT code, 2 runs (65 atoms): 194 to 293 s each on 16 vCPUs (AMD EPYC, Intel Xeon).", "RPBE points that settle a saddle, and its search for lower states, in the DFT code (65 atoms): 1,146 s on 16 vCPUs (AMD EPYC)."]}